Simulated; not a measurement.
{"formula": "CdZn2S3", "space_group": "Cc", "property": "doping limits", "method": {"name": "r²SCAN supercells of the charged native defects, at one k-point, corrected for their size, and set against HSE06's band edges", "program": "VASP 6.6.1, with our DFT code for the band edges and the permittivity, and pydefect 0.10.1 for the correction", "known_error": "Where two crystals' limits differed by 0.75 eV or more, the one with the lower value had reached the higher measured carrier density in 26 of 26 p-type pairs, mostly against three oxides, and 36 of 47 n-type ones, and in wide gaps the limits can be too hopeful by 0.7 eV or more."}, "notes": ["The limits are from vacancies of Cd, Zn and S; interstitial Cd, Zn and S; the antisites S on Cd, S on Zn, Cd on S and Zn on S. Net charges are in brackets, with any spin. With its electrons paired, each is taken at its usual charges, or, if it has none, at growing charges of both signs, up to one that is too great for it, and beyond 4 only as far as its ions' full charges lead. Unpaired electrons are tried where one of those states has a level for them. A listed state needn't be the defect's stable one anywhere in the gap, and at a high charge may include carriers that the host traps beside it. The supercell has 48 atoms, and its images lie 10.3 Å apart. There, at one mean-value k-point, away from Γ, VASP relaxed 85 defect structures with PBEsol, and then, with r²SCAN, each defect's best at each charge that it held. A relaxation stops, often at its first step in the second functional, once it is predicted to gain under 4 meV more in the first or 8 meV in the second, and that gain is counted. One that runs out of steps may have up to 50 meV left. The size correction (after Kumagai and Oba) uses a static permittivity of 8.8 to 8.9 by axis.", "A limit is the Fermi level at which the first of these native defects costs nothing, and says nothing of whether a dopant dissolves or is shallow.", "The remaining notes are on the crystal's structure and ground state.", "The gap in r²SCAN is typically 20 to 30% too narrow, by our tests."], "caution": "Some of these results are doubtful; see the notes after them.", "structure": {"cell": {"a": 6.787, "b": 11.804, "c": 6.76, "beta": 109.08}, "sites": [["Cd", "4a", 0, 0.0869, 0], ["Zn", "4a", 0.0004, 0.417, 0.0028], ["Zn", "4a", 0.0017, 0.2547, 0.5038], ["S", "4a", 0.1053, 0.4185, 0.3696], ["S", "4a", 0.1357, 0.2625, 0.8717], ["S", "4a", 0.1386, 0.0947, 0.3946]], "relaxed_in": "r²SCAN", "starting_structure": "a calculated one from the Alexandria database"}, "values": {"host_band_gap_eV": 2.82, "p_type_limit_above_valence_band_eV": -0.18, "n_type_limit_below_conduction_band_eV": -0.22, "growth_for_these_limits": "the best for each doping"}, "ground_state": {"method": "r²SCAN", "program": "our DFT code", "energy_above_hull_meV_per_atom": 10, "magnetic_order": "none"}, "notes_on_the_results": {"notes": ["Aligned by the mean electrostatic potential, HSE06's valence-band top lies 0.44 eV below r²SCAN's, and its conduction-band bottom 0.20 eV above r²SCAN's, whose gap is 2.19 eV with the supercell's settings. The chemical potentials are bounded by the crystal's competing phases, calculated in our DFT code with r²SCAN at 0 K. Any lower form of its own formula is ignored. These energies put the crystal 10 meV per atom above its competing phases of other formulas, which is within the functional's error, so it is taken as level with them, which narrows the chemical potentials' range or fixes them.", "p-type limit: −0.18 eV, counted from the valence-band top into the gap, and so inside the band. Only with the Fermi level there would interstitial Zn (2+) cost nothing. In a gap this wide, the error in that edge leaves it open whether p-type doping is hindered. This is with chemical potentials, counted from the elements at 0 K, of −1.62 eV for Cd, −1.96 eV for Zn and 0.00 eV for S, in equilibrium with elemental S, solid CdS from the Materials Project and solid ZnS from the Materials Project.", "In that growth, with the Fermi level at the valence-band top, the formation energies, in the order in which the donors would pin it, are 0.36 eV for interstitial Zn (2+), 0.60 eV for the S vacancy (2+), 0.90 eV for interstitial Cd (2+), 1.26 eV for S on Zn (2+), 2.57 eV for Zn on S (4+), 2.82 eV for Cd on S (4+), 1.44 eV for S on Cd (2+), 2.68 eV for Cd on S (3+, spin 1/2), 3.14 eV for Zn on S (3+, spin 1/2), 2.45 eV for Cd on S (2+), 1.42 eV for S on Cd (+, spin 1/2), 1.50 eV for S on Zn (+, spin 1/2), 3.25 eV for Zn on S (2+), 4.32 eV for Cd on S (+, spin 1/2) and 4.81 eV for Zn on S (+, spin 1/2). Where a defect costs more at a greater charge, by these energies it never takes that charge with the Fermi level in the gap. Interstitial Zn (2+) has 4 S at 2.33 to 2.37 Å.", "n-type limit: −0.22 eV, counted from the conduction-band bottom into the gap, and so inside the band. Only with the Fermi level there would the Zn vacancy (2−) cost nothing. In a gap this wide, the error in that edge leaves it open whether n-type doping is hindered. This is with chemical potentials, counted from the elements at 0 K, of 0.00 eV for Cd, −0.34 eV for Zn and −1.62 eV for S, in equilibrium with elemental Cd, solid CdS from the Materials Project and solid ZnS from the Materials Project.", "In that growth, with the Fermi level at the conduction-band bottom, the formation energies, in the order in which the acceptors would pin it, are 0.43 eV for the Zn vacancy (2−), 0.46 eV for the Cd vacancy (2−), 1.66 eV for the S vacancy (2−), 5.73 eV for Cd on S (4−), 5.96 eV for Zn on S (4−), 4.61 eV for Cd on S (3−, spin 1/2), 1.57 eV for the S vacancy (−, spin 1/2), 4.75 eV for Zn on S (3−, spin 1/2), 3.44 eV for Zn on S (2−), 3.45 eV for Cd on S (2−), 3.83 eV for interstitial S (2−), 2.59 eV for the Zn vacancy (−, spin 1/2), 2.60 eV for the Cd vacancy (−, spin 1/2), 3.14 eV for Cd on S (−, spin 1/2), 3.23 eV for Zn on S (−, spin 1/2) and 3.91 eV for interstitial S (−, spin 1/2). Where a defect costs more at a greater charge, by these energies it never takes that charge with the Fermi level in the gap. Around the Zn vacancy (2−), its 4 nearest S (at first 2.33 to 2.36 Å away) move about 0.05 Å inwards.", "HSE06 often falls short in a gap this wide. DD-RSH-CAM, a hybrid whose exact exchange follows the crystal's screening in r²SCAN, puts the band edges 3.5 eV apart, by our DFT code and without spin–orbit coupling. With its edges in place of HSE06's, the same defects would give a p-type limit of 0.23 eV and an n-type limit of 0.02 eV. In our tests on four oxides and nitrides, published n-type limits lay within about 0.2 eV of DD-RSH-CAM's, and three p-type ones between the two hybrids'.", "S on Cd (4+), S on Cd (3+), S on Zn (4+) and S on Zn (3+) are left out, since each doesn't hold that charge here, and takes electrons from the valence band or from distant atoms. Whether a defect holds a charge was tested only in PBEsol or r²SCAN, so a state that is left out might be held with the Fermi level between r²SCAN's band edge and HSE06's. The p-type limit lies beyond r²SCAN's own band edge, so such a state could pin the Fermi level sooner. A hole or an electron in a wide orbital that is made of a band's own states is taken to move with that band's edge from r²SCAN to HSE06. The formation energies above include that change, which is 0.44 eV for the Cd vacancy (−, spin 1/2) and 0.44 eV for the Zn vacancy (−, spin 1/2)."]}, "run_times": {"this_property": ["Our DFT code, r²SCAN single point (12 atoms, 36 k-points): 7 s on 4 vCPUs (AMD EPYC 9R45).", "Our DFT code, HSE06 single point (12 atoms, 36 k-points): 59 s on 16 vCPUs (AMD EPYC).", "Our DFT code, r²SCAN single point with band energies (12 atoms, 80 k-points, bands at 4 k-points): 21 s on 4 vCPUs (AMD EPYC).", "Our DFT code, r²SCAN DFPT Γ-point phonons, permittivity and Born charges with their ground state (12 atoms, 4×4×4 k-mesh, further k-points of its own for the field's response): 87 s on 16 vCPUs (AMD EPYC).", "pydefect, finite-size charge corrections, 116 runs: 2 to 3 s each on 4 vCPUs, summing to 4.2 min.", "Our DFT code, r²SCAN DFPT permittivity and Born charges with their ground state (12 atoms, 4×4×4 k-mesh, further k-points of its own for the field's response): 38 s on 16 vCPUs (AMD EPYC).", "Our DFT code, RPA@r²SCAN dielectric matrix at one q-point with its ground state (12 atoms, 3 k-points, 1,068 empty bands, 150 eV screening cutoff): 36 s on 16 vCPUs (AMD EPYC).", "Our DFT code, DD-RSH-CAM single point (12 atoms, 36 k-points): 40 s on 16 vCPUs (AMD EPYC).", "Its runs, timed or not, include those on the perfect crystal, and any on an element, but not those behind its hull of competing phases."]}}